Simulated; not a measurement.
{"formula": "Cd2Sn2SbAs3", "space_group": "C2", "property": "vacancy", "of": {"defect": "Sn vacancy", "ends_as": "Sb on Sn's site beside a vacancy of Sb", "charge": 0}, "method": {"name": "r²SCAN+rVV10 supercell, relaxed in a fixed cell", "program": "dft", "known_error": "In 25 pure metals the vacancy's energy was 0.3 eV from the measured one on average and up to 1.1 eV off; no alloy or metallic compound was checked, and of magnetic compounds only two oxides, whose O vacancies were 0.3 and 0.9 eV too high."}, "notes": ["It is in a supercell of 48 atoms that repeats every 11.6 Å.", "Its cell was run without spin, so no moment was looked for.", "In the compound the chemical potential of Sn is at most its element's, and wherever it is lower, the vacancy costs less by as much.", "The values leave out spin–orbit coupling."], "caution": "The crystal's structure or ground state is in some doubt; see the notes after the results.", "structure": {"cell": {"a": 13.642, "b": 6.202, "c": 6.239, "beta": 116.67}, "sites": [["Cd", "4c", 0.1316, 0, 0.8689], ["Sn", "4c", 0.1278, 0.4765, 0.3875], ["Sb", "2a", 0, 0.7406, 0], ["As", "2b", 0, 0.2362, 0.5], ["As", "4c", 0.2498, 0.7349, 0.7432]], "relaxed_in": "r²SCAN+rVV10", "starting_structure": "a calculated one from the Open Quantum Materials Database"}, "values": {"formation_energy_with_its_atom_put_in_its_element_eV": 1.46, "the_same_with_no_atom_moved_eV": 4.16, "element_as": "grey Sn (space group Fd-3m)", "change_of_net_moment_muB": null}, "ground_state": {"method": "r²SCAN+rVV10", "program": "dft", "energy_above_hull_meV_per_atom": 11, "magnetic_order": "none"}, "notes_on_the_results": {"notes": ["Relaxing moves the nearest atoms: 3 As by 0.03 to 0.17 Å inwards; 1 Sb by 2.42 Å inwards. One Sb atom moves into the empty site and leaves its own, so the defect is an antisite beside a vacancy of Sb. The distances that shorten by 0.4 Å or more, to under 3.6 Å, are 3 As–Sb from 4.38 to 2.67 Å.", "A learned potential (PET-OMat) gave DFT its first guess. It also pushed the atoms around this vacancy to look for other minima, and the lowest that it reached in that way led DFT to a higher form. From the undistorted crystal, DFT reached the same energy. Also relaxed: the same site from a pushed guess, 0.40 eV higher (its largest move is As's 2.53 Å and its shortest new contact is As–As at 2.47 Å). That comparison is only on the relaxation's coarser k-points.", "The remaining notes are on the crystal's structure and ground state.", "The ground state's bands, in r²SCAN+rVV10, touch or overlap only slightly, and that functional can close a real gap."]}, "run_times": {"this_property": ["The learned potential PET-OMat, relaxations of a supercell with a vacancy (47 atoms, 1 defect position): 40 s on 16 vCPUs (Intel Xeon).", "r²SCAN+rVV10 relaxation in a fixed cell, 4 runs (18 k-points): from 91 s (47 atoms, 5 steps) to 4.7 min (47 atoms, 17 steps) on 16 vCPUs (AMD EPYC), summing to 9.8 min.", "r²SCAN+rVV10 single point, 3 runs: from 22 s (8 atoms, 750 k-points) to 6.1 min (47 atoms, 5×5×5 k-mesh) on 16 vCPUs (AMD EPYC), summing to 7.3 min.", "r²SCAN+rVV10 single point (8 atoms, 108 k-points): 25 s on 4 vCPUs (AMD EPYC).", "Together these used 4.8 vCPU-hours.", "Its runs, timed or not, include those on the perfect crystal, but not any shared ones behind its element's energy."]}}